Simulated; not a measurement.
{"formula": "Y2Ge2O7", "space_group": "Fd-3m", "property": "point defect", "of": {"defect": "Fe on Y's site"}, "method": {"name": "HSE06 supercell at one k-point, with the atoms held where r²SCAN left them after a search in PBEsol, and corrected for its size", "program": "VASP 6.6.1, with our DFT code for the band gap and the permittivities, and pydefect 0.10.1 for the correction", "known_error": "Twelve levels of V to Ni in five semiconductors, none an oxide or halide, lay 0.2 eV too near the valence band on average and up to 0.75."}, "notes": ["VASP then ran HSE06 on five of the defect's structures and on the perfect cell, with the atoms held. Those are the states that were stable in r²SCAN or might become so, with any other spin that lay lowest in PBEsol but that neither of the two could hold, and the hybrid hasn't tested any other charge. The valence-band top is the perfect cell's highest level, moved by r²SCAN's step from its k-point to the true top, and the gap of 5.2 eV is HSE06's by our DFT code.", "Only the nearest neighbours are listed, so longer bonds may be left out.", "The remaining notes are on the crystal's structure and ground state.", "The gap in r²SCAN is typically 20 to 30% too narrow, by our tests."], "caution": "Some of these results are doubtful; see the notes after them.", "structure": {"origin_choice": 2, "cell": {"a": 9.915}, "sites": [["Y", "16c", 0, 0, 0], ["Ge", "16d", 0.5, 0.5, 0.5], ["O", "8a", 0.125, 0.125, 0.125], ["O", "48f", 0.4236, 0.125, 0.125]], "relaxed_in": "r²SCAN", "starting_structure": "a calculated one from the Materials Project"}, "values": {"host_band_gap_eV": 5.19, "stable_charges": [2, 0, -1], "further_charges_may_be_stable": true, "transition_levels": [{"charges": "+2/0", "above_valence_band_eV": 0.2, "below_conduction_band_eV": 4.98}, {"charges": "0/-1", "above_valence_band_eV": 2.84, "below_conduction_band_eV": 2.35}]}, "ground_state": {"method": "r²SCAN", "program": "our DFT code", "energy_above_hull_meV_per_atom": 0, "magnetic_order": "none"}, "notes_on_the_results": {"notes": ["Charges from +3 to −3 were calculated, in a supercell of 88 atoms whose images lie 9.9 Å apart. There, at one mean-value k-point, away from Γ, VASP relaxed 42 defect structures with PBEsol, and then, with r²SCAN, the best at each charge that the defect held. A relaxation stops, often at its first step in the second functional, once it is predicted to gain under 4 meV more in the first or 8 meV in the second, and that gain is counted. One that runs out of steps may have up to 50 meV left. The size correction (after Kumagai and Oba) uses a static permittivity of 16.7.", "As the Fermi level rises through the gap, the defect's charge goes from +2 to 0, then −1. (+2/0) lies 0.20 eV above the valence-band top and 4.98 eV below the conduction-band bottom. It takes more than one electron at once, but there the charge +1 lies 0.05 eV higher, so near that a negative U isn't shown. (0/−1) lies 2.84 eV above the valence-band top and 2.35 eV below the conduction-band bottom.", "Counting from the valence-band top, the study from r²SCAN's energies, in the same gap, has (+2/+1) at 0.67 eV; (+1/0) at 0.81 eV; (0/−1) at 3.28 eV.", "At a charge of −1, with four unpaired electrons and 95% of the atoms' spin on one Fe, it has 5 O at 1.97 to 2.33 Å, where Y had 8 O at 2.15 to 2.46 Å (of which 3 O are now 2.76 to 2.94 Å away), and lies 0.4 Å off the site. At a charge of 0, with five unpaired electrons and 86% of the atoms' spin on one Fe, it has 5 O at 1.91 to 2.19 Å, where Y had 8 O at 2.15 to 2.46 Å (of which 3 O are now 2.81 to 3.07 Å away), and lies 0.5 Å off the site. At a charge of +2, with five unpaired electrons and 72% of the atoms' spin on one Fe, it has 5 O at 1.85 to 1.95 Å, where Y had 8 O at 2.15 to 2.46 Å (of which 3 O are now 3.02 to 3.30 Å away), and lies 0.7 Å off the site.", "At a charge of +2, HSE06 leaves a force of 1.5 eV/Å, net of any in the perfect cell, on an atom, so that state might gain up to some tenths of an eV by relaxing.", "At a charge of −2 and −3 at least one starting structure didn't settle, or rearranged the whole cell, and is left out. Where Fe has a partly filled d or f shell, its levels are less sure, since its structures and spins come from semilocal functionals, and a hybrid too can misplace such a shell. That near the valence-band top, and at so high a charge, (+2/0) may not lie in the gap at all, given the error of the correction for the cell's size.", "In r²SCAN another spin lay about as low at a charge of +2. The hybrid may not have been run with that spin, so such a charge may be more stable than it seems here.", "HSE06 often makes so wide a gap too narrow, by a few tenths of an eV or, in the widest, by over 2 eV, so levels may lie further from one edge or both than is given, and one just inside the true gap may be missed."]}, "run_times": {"this_property": ["Our DFT code, r²SCAN single point (22 atoms, 4×4×4 k-mesh): 6 s on 4 vCPUs (Intel Xeon 6975P-C).", "Our DFT code, HSE06 single point with band energies, 2 runs (22 atoms, 3×3×3 k-mesh, bands at 1 k-point): 18 to 24 s each on 16 vCPUs (AMD EPYC).", "Our DFT code, r²SCAN single point with band energies (22 atoms, 4×4×4 k-mesh, bands at 4 k-points): 7 s on 4 vCPUs (Intel Xeon 6975P-C).", "Our DFT code, r²SCAN DFPT Γ-point phonons, permittivity and Born charges with their ground state (22 atoms, 4×4×4 k-mesh, further k-points of its own for the field's response): 7.3 min on 4 vCPUs (AMD EPYC 7R43).", "pydefect, finite-size charge corrections, 46 runs: 2 to 6 s each on 4 vCPUs, summing to 2.2 min.", "Its runs, timed or not, include those on the perfect crystal, and the semilocal search for the defect's structures."]}}